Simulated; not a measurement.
{"formula": "CaGa4", "space_group": "I4/mmm", "property": "surface energy and work function", "of": {"face": "(0 0 1)", "terminations": ["Ca, with Ga at 1.22 Å beneath it as cut", "Ga, with 2 Ga at 1.43 Å beneath it as cut"]}, "method": {"name": "r²SCAN on a slab", "program": "dft", "known_error": "In our r²SCAN tests, work functions were 0.2 eV too low on average and up to 0.7 (37 faces of 16 crystals), and five elements' mean surface energies within 21% of measurement; compounds' are untested."}, "notes": ["The surface stress is rough: in our test on one face of a metal, it went from 0.8 to 1.9 N/m with the mesh and the thickness.", "The cut breaks 42.9 Ca–Ga (3.29 to 3.42 Å) and 5.4 Ga–Ga (2.45 Å) bonds per nm², for the two new faces together.", "The slab's two sides differ, so its energy and stress are their means, and any pair of numbers is in the order of the terminations.", "The slab is bare and stoichiometric. A learned potential (PET-OMat) chose its cut and starting positions, from which r²SCAN relaxed it, with its middle held. A reconstruction may have been missed, and no other thickness was tried."], "structure": {"cell": {"a": 4.321, "c": 10.627}, "sites": [["Ca", "2a", 0, 0, 0], ["Ga", "4d", 0, 0.5, 0.25], ["Ga", "4e", 0, 0, 0.385]], "relaxed_in": "r²SCAN", "starting_structure": "a calculated one from the Materials Project", "slab": {"atoms": 15, "thickness_A": 15.9, "surface_cell": {"a": 4.32, "b": 4.32, "gamma": 90.0}}}, "values": {"mean_surface_energy_J_per_m2": 0.95, "work_function_eV": [2.6, 4.07], "mean_tensile_surface_stress_averaged_over_directions_N_per_m": -0.3, "outer_atoms_move_out_from_slab_middle_A": [{"Ca": -0.41}, {"Ga": -0.21}]}, "ground_state": {"method": "r²SCAN", "program": "dft", "energy_above_hull_meV_per_atom": 0, "magnetic_order": "none"}, "notes_on_the_results": {"notes": ["Another cut of this face gives 0.93 J/m²."]}, "run_times": {"this_property": ["The learned potential PET-OMat, first guess at the structure, which DFT may not use (5 atoms): 7 s on 4 vCPUs (AMD EPYC).", "The learned potential PET-OMat, screening and relaxations of candidate slabs, 3 runs (at most 112 atoms): from 41 s (1 face) to 2.9 min (12 faces) on 16 vCPUs (Intel Xeon), summing to 4.8 min.", "r²SCAN relaxation in a fixed cell, 5 runs (cell with vacuum): from 40 s (30 atoms, 36 k-points, 5 steps) to 63 s (40 atoms, 36 k-points, 5 steps) on 16 vCPUs (AMD EPYC), summing to 4.2 min.", "r²SCAN single point, 7 runs: from 10 s (10 atoms, 1,105 k-points) to 55 s (40 atoms, 65 k-points, cell with vacuum) on 16 vCPUs (AMD EPYC), summing to 4.1 min.", "r²SCAN single point, 3 runs (5 atoms): from 17 s (13×13×13 k-mesh) to 60 s (2,025 k-points) on 4 vCPUs (AMD EPYC), summing to 2.1 min.", "Together these used 3.6 vCPU-hours.", "These runs were for 5 cuts of its faces together."]}}